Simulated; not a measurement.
{"material": "CuSe₂ on GaN(0001)", "family": "contacts to nitride semiconductors", "design": {"semiconductor": "GaN", "face": "(0001)", "contact": "CuSe2"}, "name": "CuSe₂ on GaN(0001)", "semiconductor": "GaN", "semiconductor_face": "(0001)", "contact": "CuSe2", "contact_structure": "relaxed from COD 4105298", "contact_space_group": "Pnnm", "spin": "none, so any magnetic order is left out", "terminating_element": null, "segregated_element": null, "method": "Periodic cells of alternating semiconductor and contact, each with two interfaces and its own orientation of the contact, which takes the strain. The learned potential PET-MAD chose each cell's endings and arrangement. Our DFT code then relaxed all but the semiconductor's middle in r²SCAN (PAW, 480 eV). A barrier joins r²SCAN's Fermi level to the bulk's HSE06 band edges through the electrostatic potential in that middle, with spin–orbit coupling in the valence edge. It is the named face's, and the interface energy is the mean of that face's and the opposite one's. The interface energy is against the bulk semiconductor and the strained contact, whose strain energy is the learned potential's, at the chemical potentials given, which are in the middle of any range that is left free, and against the pure element for any added atoms. That with no reservoir has each cell at the potentials that favour it least, of those that the two crystals allow. A relaxation has settled once its forces are under 0.12 eV/Å and the next step promises under 0.03 eV, or once they are under 0.35 eV/Å and two steps have gained under 0.03 eV.", "check_against_measurements": {"summary": "This method failed its comparison with measurements on such contacts. Against published electron barriers of 13 contacts on GaN and AlN, it was 1.16 eV off (root mean square), though studies of n-type and p-type layers differ by more than that among themselves. Within one study, the difference between two contacts was 1.00 eV off, which is worse than the 0.42 eV of predicting none. AlGaN₂, BN, most compounds and interface energies are unchecked. That comparison came before the search was made to favour stoichiometric faces, and a rerun of most of its cases was still worse than predicting none. The calculated gaps of GaN and AlN are 3.15 and 5.61 eV, against a measured 3.43 (Liu et al., MRS Proceedings) and 6.02 (Physical Review B 82, 075208, 2010). So these values are this method's, and aren't known to be a real contact's.", "properties": {}}, "notes": ["with one cell, the barrier is that of the arrangement found, and another search could give a different one", "on this polar face the barrier is rough, as the potential's slope in the semiconductor's middle is followed in a straight line to the face", "every interface is clean and at 0 K; the search lets the outer 3 to 4 Å of each crystal mix, which for a reactive metal can take up most or all of the contact, as that may be only 11 Å thick", "the search is short and can miss the lowest arrangement, and the barriers have no image lowering or band bending", "the k-mesh is shifted to leave out the zone's centre, so states at a band's very edge aren't sampled; a negative barrier means that the Fermi level lies in the band, and its size is rough", "VASP supplied the band edges' small steps from the k-mesh to the true extrema, and the spin–orbit shift", "in choosing the cells, any more or less N than a stoichiometric face has was priced at whichever end of the semiconductor's range of chemical potentials favours it least", "the search could add or remove outer atoms, so the element that meets the contact needn't be the one that usually ends this face"], "electron_barrier_eV": 0.69, "hole_barrier_eV": 2.46, "hse06_band_gap_eV": 3.15, "interface_energy_J_per_m2": 0.85, "interface_energy_with_no_reservoir_J_per_m2": 1.24, "values_are": "means over the cells", "cells_without_a_result": 0, "barrier_standard_error_eV": 0.27, "barrier_standard_error_is": "from the 0.27 eV by which such a contact's cells usually scatter", "chemical_potentials_against_the_elements_eV": {"Ga": -0.65, "N": -0.65, "Cu": -0.2, "Se": -0.1}, "cells": [{"contact_face": "(100)", "contact_strains_percent": [3.0, -2.4], "area_angstrom2": 70.4, "formula": "Cu15Ga68N64Se38", "electron_barrier_eV": 0.69, "hole_barrier_eV": 2.46, "interface_energy_J_per_m2": 0.85, "rough_electron_barrier_at_the_opposite_face_eV": 2.15, "k_mesh": [4, 2, 1], "largest_force_eV_per_angstrom": 0.103, "relaxation_settled": true, "thickest_mixed_layer_angstrom": 0.2, "contact_atoms": 53, "contact_atoms_over_3.6_angstrom_from_the_semiconductors": 38, "structure_from_the_learned_potential": {"lattice_angstrom": [[6.377, 0.0, 0.0], [0.0, 11.045, 0.0], [0.088, 0.655, 38.921]], "species": ["Se", "Se", "Se", "Se", "Se", "Se", "Cu", "Cu", "Cu", "Se", "Se", "Se", "Se", "Se", "Se", "Ga", "Ga", "Ga", "Ga", "N", "N", "N", "N", "N", "N", "N", "N", "Ga", "Ga", "Ga", "Ga", "Ga", "Ga", "Ga", "Ga", "N", "N", "N", "N", "N", "N", "N", "N", "Ga", "Ga", "Ga", "Ga", "Ga", "Ga", "Ga", "Ga", "N", "N", "N", "N", "N", "N", "N", "N", "Ga", "Ga", "Ga", "Ga", "Ga", "Ga", "Ga", "Ga", "N", "N", "N", "N", "N", "N", "N", "N", "Ga", "Ga", "Ga", "Ga", "Ga", "Ga", "Ga", "Ga", "N", "N", "N", "N", "N", "N", "N", "N", "Ga", "Ga", "Ga", "Ga", "Ga", "Ga", "Ga", "Ga", "N", "N", "N", "N", "N", "N", "N", "N", "Ga", "Ga", "Ga", "Ga", "Ga", "Ga", "Ga", "Ga", "N", "N", "N", "N", "N", "N", "N", "N", "Ga", "Ga", "Ga", "Ga", "Ga", "Ga", "Ga", "Ga", "N", "N", "N", "N", "N", "N", "N", "N", "Ga", "Ga", "Ga", "Ga", "Ga", "Ga", "Ga", "Ga", "Se", "Se", "Se", "Se", "Se", "Se", "Se", "Cu", "Cu", "Cu", "Se", "Se", "Se", "Se", "Se", "Cu", "Cu", "Cu", "Se", "Se", "Se", "Se", "Se", "Se", "Se", "Se", "Cu", "Cu", "Cu", "Se", "Se", "Se", "Se", "Se", "Se", "Cu", "Cu", "Cu"], "cartesian_positions_angstrom": [[6.46, 6.905, -14.36], [7.074, 10.774, -13.916], [6.639, 3.31, -14.268], [3.894, 1.588, -14.622], [3.7, 8.78, -13.919], [3.593, 5.051, -14.271], [2.357, 6.853, -13.406], [2.469, 3.152, -13.41], [2.943, 10.954, -13.199], [4.691, 0.662, -11.542], [4.739, 8.008, -11.226], [1.275, 6.478, -11.271], [1.502, 2.575, -11.254], [1.522, 10.048, -9.913], [4.519, 4.376, -9.968], [5.337, 9.953, -10.037], [3.497, 2.02, -10.026], [2.766, 7.801, -9.985], [1.961, 4.577, -10.067], [4.842, 10.109, -8.16], [3.238, 1.835, -8.128], [3.119, 7.416, -8.116], [1.619, 4.592, -8.163], [6.366, 7.37, -8.02], [6.387, 1.842, -8.037], [1.6, 10.123, -8.0], [4.745, 4.587, -8.074], [3.257, 11.046, -7.501], [4.802, 8.25, -7.498], [6.4, 5.568, -7.548], [3.149, 5.571, -7.46], [4.853, 2.714, -7.419], [-0.01, 0.08, -7.425], [1.577, 2.728, -7.517], [1.506, 8.243, -7.372], [0.002, -0.009, -5.479], [3.204, 11.045, -5.542], [1.617, 2.766, -5.529], [6.376, 5.498, -5.543], [4.778, 2.768, -5.476], [3.185, 5.536, -5.522], [1.591, 8.29, -5.448], [4.76, 8.288, -5.515], [4.786, 10.114, -4.868], [1.604, 10.133, -4.864], [6.394, 1.849, -4.88], [4.785, 4.608, -4.872], [3.189, 1.844, -4.873], [1.59, 4.595, -4.882], [6.356, 7.35, -4.89], [3.188, 7.375, -4.86], [4.783, 10.125, -2.917], [1.594, 10.125, -2.917], [6.377, 1.841, -2.917], [4.783, 4.602, -2.917], [3.188, 1.841, -2.917], [1.594, 4.602, -2.917], [6.377, 7.363, -2.917], [3.188, 7.363, -2.917], [0.0, 0.0, -2.277], [3.188, 11.045, -2.277], [1.594, 2.761, -2.277], [6.377, 5.522, -2.277], [4.783, 2.761, -2.277], [3.188, 5.522, -2.277], [1.594, 8.284, -2.277], [4.783, 8.284, -2.277], [0.0, 0.0, -0.32], [3.188, 11.045, -0.32], [1.594, 2.761, -0.32], [6.377, 5.522, -0.32], [4.783, 2.761, -0.32], [3.188, 5.522, -0.32], [1.594, 8.284, -0.32], [4.783, 8.284, -0.32], [4.783, 10.125, 0.32], [1.594, 10.125, 0.32], [6.377, 1.841, 0.32], [4.783, 4.602, 0.32], [3.188, 1.841, 0.32], [1.594, 4.602, 0.32], [6.377, 7.363, 0.32], [3.188, 7.363, 0.32], [4.783, 10.125, 2.277], [1.594, 10.125, 2.277], [6.377, 1.841, 2.277], [4.783, 4.602, 2.277], [3.188, 1.841, 2.277], [1.594, 4.602, 2.277], [6.377, 7.363, 2.277], [3.188, 7.363, 2.277], [0.0, 0.0, 2.917], [3.188, 11.045, 2.917], [1.594, 2.761, 2.917], [6.377, 5.522, 2.917], [4.783, 2.761, 2.917], [3.188, 5.522, 2.917], [1.594, 8.284, 2.917], [4.783, 8.284, 2.917], [0.002, 0.006, 4.869], [3.19, 11.045, 4.875], [1.587, 2.767, 4.878], [6.375, 5.521, 4.882], [4.784, 2.764, 4.879], [3.188, 5.516, 4.884], [1.594, 8.277, 4.873], [4.785, 8.275, 4.874], [4.793, 10.118, 5.483], [1.59, 10.12, 5.485], [6.375, 1.845, 5.509], [4.785, 4.602, 5.518], [3.184, 1.85, 5.487], [1.59, 4.605, 5.515], [6.381, 7.358, 5.512], [3.188, 7.358, 5.502], [3.187, 7.355, 7.468], [6.389, 7.361, 7.484], [4.806, 10.112, 7.439], [3.171, 1.854, 7.444], [4.782, 4.599, 7.499], [1.581, 4.611, 7.489], [6.368, 1.847, 7.486], [1.59, 10.12, 7.441], [1.608, 8.297, 8.098], [3.201, -0.005, 7.997], [6.385, -0.002, 8.076], [4.783, 8.275, 8.069], [3.183, 5.522, 8.102], [4.756, 2.749, 8.102], [6.368, 5.532, 8.127], [1.589, 2.771, 8.097], [1.631, 8.329, 10.078], [4.776, 8.267, 10.03], [3.231, 11.024, 9.902], [3.177, 5.518, 10.077], [4.714, 2.723, 10.084], [6.352, 5.55, 10.132], [6.384, 0.002, 10.062], [1.573, 2.779, 10.086], [1.649, 10.197, 10.692], [6.388, 7.435, 10.704], [4.774, 10.119, 10.599], [3.198, 7.361, 10.706], [4.753, 4.574, 10.708], [3.117, 1.742, 10.696], [1.584, 4.62, 10.717], [6.348, 1.845, 10.663], [2.217, 0.496, 12.707], [0.172, 8.307, 13.011], [4.544, 9.755, 13.01], [3.141, 7.059, 13.184], [1.606, 5.136, 13.19], [4.672, 4.13, 13.127], [-0.086, 2.246, 13.112], [5.736, 6.181, 13.777], [1.579, 3.198, 14.736], [4.991, 0.641, 14.363], [3.536, 2.173, 15.546], [0.749, 8.717, 16.575], [5.872, 6.662, 16.191], [6.164, 10.868, 16.258], [0.128, 3.24, 16.562], [0.403, 1.414, 18.168], [0.158, 5.109, 18.02], [0.174, 8.818, 18.968], [3.232, 6.827, 18.127], [2.858, 0.838, 17.38], [4.354, 1.506, 19.091], [4.101, 4.695, 18.702], [4.198, 8.727, 19.405], [1.065, 10.819, 19.925], [1.023, 3.45, 19.654], [1.213, 6.752, 19.437], [3.648, 11.298, 21.058], [3.672, 4.06, 20.955], [3.945, 7.806, 21.573], [6.03, 11.212, 21.816], [6.086, 3.792, 21.584], [6.232, 7.729, 22.129], [2.819, 2.214, 22.27], [2.934, 5.854, 22.384], [2.967, 9.6, 22.709], [0.376, 2.043, 23.223], [0.512, 5.637, 23.024], [0.603, 9.657, 23.399]]}, "structure_relaxed_in_r2scan": {"lattice_angstrom": [[6.377, 0.0, 0.0], [0.0, 11.045, 0.0], [-0.075, 0.654, 38.92]], "species": ["Se", "Se", "Se", "Se", "Se", "Se", "Cu", "Cu", "Cu", "Se", "Se", "Se", "Se", "Se", "Se", "Ga", "Ga", "Ga", "Ga", "N", "N", "N", "N", "N", "N", "N", "N", "Ga", "Ga", "Ga", "Ga", "Ga", "Ga", "Ga", "Ga", "N", "N", "N", "N", "N", "N", "N", "N", "Ga", "Ga", "Ga", "Ga", "Ga", "Ga", "Ga", "Ga", "N", "N", "N", "N", "N", "N", "N", "N", "Ga", "Ga", "Ga", "Ga", "Ga", "Ga", "Ga", "Ga", "N", "N", "N", "N", "N", "N", "N", "N", "Ga", "Ga", "Ga", "Ga", "Ga", "Ga", "Ga", "Ga", "N", "N", "N", "N", "N", "N", "N", "N", "Ga", "Ga", "Ga", "Ga", "Ga", "Ga", "Ga", "Ga", "N", "N", "N", "N", "N", "N", "N", "N", "Ga", "Ga", "Ga", "Ga", "Ga", "Ga", "Ga", "Ga", "N", "N", "N", "N", "N", "N", "N", "N", "Ga", "Ga", "Ga", "Ga", "Ga", "Ga", "Ga", "Ga", "N", "N", "N", "N", "N", "N", "N", "N", "Ga", "Ga", "Ga", "Ga", "Ga", "Ga", "Ga", "Ga", "Se", "Se", "Se", "Se", "Se", "Se", "Se", "Cu", "Cu", "Cu", "Se", "Se", "Se", "Se", "Se", "Cu", "Cu", "Cu", "Se", "Se", "Se", "Se", "Se", "Se", "Se", "Se", "Cu", "Cu", "Cu", "Se", "Se", "Se", "Se", "Se", "Se", "Cu", "Cu", "Cu"], "cartesian_positions_angstrom": [[6.484, 6.917, -14.414], [7.056, 10.793, -13.941], [6.597, 3.34, -14.302], [3.915, 1.586, -14.568], [3.732, 8.783, -13.842], [3.593, 5.054, -14.221], [2.344, 6.88, -13.412], [2.43, 3.109, -13.428], [2.922, 10.962, -13.182], [4.694, 0.658, -11.531], [4.737, 7.992, -11.225], [1.278, 6.482, -11.279], [1.504, 2.564, -11.245], [1.533, 10.044, -9.911], [4.514, 4.381, -9.977], [5.341, 9.943, -10.028], [3.496, 2.02, -10.018], [2.755, 7.794, -9.974], [1.95, 4.579, -10.068], [4.845, 10.104, -8.16], [3.233, 1.833, -8.123], [3.116, 7.415, -8.111], [1.609, 4.596, -8.166], [6.362, 7.372, -8.028], [6.379, 1.844, -8.035], [1.602, 10.124, -7.995], [4.737, 4.587, -8.073], [3.259, 11.045, -7.505], [4.798, 8.248, -7.498], [6.389, 5.571, -7.558], [3.144, 5.569, -7.462], [4.846, 2.716, -7.422], [-0.007, 0.082, -7.429], [1.57, 2.727, -7.522], [1.502, 8.243, -7.375], [0.003, -0.009, -5.475], [3.204, 11.045, -5.54], [1.617, 2.767, -5.523], [6.373, 5.498, -5.544], [4.778, 2.768, -5.473], [3.182, 5.537, -5.519], [1.588, 8.29, -5.443], [4.76, 8.289, -5.509], [4.785, 10.116, -4.872], [1.605, 10.133, -4.868], [6.392, 1.85, -4.887], [4.783, 4.608, -4.879], [3.189, 1.843, -4.878], [1.587, 4.596, -4.887], [6.355, 7.347, -4.896], [3.186, 7.374, -4.864], [4.783, 10.125, -2.917], [1.594, 10.125, -2.917], [6.377, 1.841, -2.917], [4.783, 4.602, -2.917], [3.188, 1.841, -2.917], [1.594, 4.602, -2.917], [6.377, 7.363, -2.917], [3.188, 7.363, -2.917], [0.0, 0.0, -2.277], [3.188, 11.045, -2.277], [1.594, 2.761, -2.277], [6.377, 5.522, -2.277], [4.783, 2.761, -2.277], [3.188, 5.522, -2.277], [1.594, 8.284, -2.277], [4.783, 8.284, -2.277], [0.0, 0.0, -0.32], [3.188, 11.045, -0.32], [1.594, 2.761, -0.32], [6.377, 5.522, -0.32], [4.783, 2.761, -0.32], [3.188, 5.522, -0.32], [1.594, 8.284, -0.32], [4.783, 8.284, -0.32], [4.783, 10.125, 0.32], [1.594, 10.125, 0.32], [6.377, 1.841, 0.32], [4.783, 4.602, 0.32], [3.188, 1.841, 0.32], [1.594, 4.602, 0.32], [6.377, 7.363, 0.32], [3.188, 7.363, 0.32], [4.783, 10.125, 2.277], [1.594, 10.125, 2.277], [6.377, 1.841, 2.277], [4.783, 4.602, 2.277], [3.188, 1.841, 2.277], [1.594, 4.602, 2.277], [6.377, 7.363, 2.277], [3.188, 7.363, 2.277], [0.0, 0.0, 2.917], [3.188, 11.045, 2.917], [1.594, 2.761, 2.917], [6.377, 5.522, 2.917], [4.783, 2.761, 2.917], [3.188, 5.522, 2.917], [1.594, 8.284, 2.917], [4.783, 8.284, 2.917], [0.002, 0.009, 4.868], [3.191, 11.048, 4.873], [1.586, 2.768, 4.878], [6.374, 5.521, 4.881], [4.782, 2.766, 4.878], [3.187, 5.517, 4.884], [1.594, 8.28, 4.872], [4.786, 8.275, 4.873], [4.793, 10.12, 5.483], [1.59, 10.122, 5.489], [6.372, 1.846, 5.514], [4.784, 4.602, 5.523], [3.183, 1.851, 5.494], [1.588, 4.605, 5.52], [6.382, 7.359, 5.514], [3.188, 7.36, 5.504], [3.187, 7.355, 7.46], [6.392, 7.359, 7.476], [4.806, 10.11, 7.426], [3.17, 1.854, 7.445], [4.784, 4.597, 7.494], [1.582, 4.608, 7.487], [6.364, 1.846, 7.482], [1.587, 10.123, 7.436], [1.609, 8.299, 8.104], [3.202, -0.009, 8.008], [6.381, -0.003, 8.089], [4.784, 8.273, 8.075], [3.185, 5.52, 8.108], [4.754, 2.748, 8.12], [6.369, 5.532, 8.139], [1.585, 2.767, 8.111], [1.626, 8.328, 10.065], [4.776, 8.264, 10.022], [3.226, 11.02, 9.905], [3.182, 5.514, 10.067], [4.709, 2.727, 10.096], [6.354, 5.554, 10.13], [6.375, 0.007, 10.062], [1.567, 2.783, 10.089], [1.637, 10.195, 10.712], [6.383, 7.441, 10.722], [4.766, 10.114, 10.615], [3.193, 7.358, 10.705], [4.756, 4.578, 10.737], [3.106, 1.739, 10.715], [1.586, 4.627, 10.723], [6.341, 1.849, 10.692], [2.22, 0.482, 12.719], [0.198, 8.293, 13.019], [4.569, 9.744, 13.009], [3.121, 7.054, 13.135], [1.633, 5.084, 13.18], [4.702, 4.169, 13.147], [-0.105, 2.229, 13.136], [5.897, 6.136, 13.894], [1.589, 3.168, 14.712], [4.997, 0.61, 14.428], [3.559, 2.176, 15.576], [0.844, 8.744, 16.474], [5.937, 6.694, 16.236], [5.907, 10.731, 16.43], [0.278, 3.291, 16.65], [0.386, 1.389, 18.166], [0.19, 5.179, 18.08], [0.223, 8.825, 18.918], [3.266, 6.85, 18.101], [2.813, 0.805, 17.336], [4.319, 1.505, 19.061], [4.112, 4.716, 18.712], [4.243, 8.688, 19.357], [1.082, 10.836, 19.918], [1.005, 3.45, 19.602], [1.279, 6.78, 19.498], [3.629, 11.302, 21.046], [3.671, 4.054, 20.978], [3.919, 7.847, 21.571], [6.034, 11.253, 21.802], [6.097, 3.824, 21.611], [6.229, 7.749, 22.075], [2.801, 2.208, 22.261], [2.93, 5.874, 22.411], [2.974, 9.648, 22.73], [0.339, 2.08, 23.208], [0.43, 5.673, 23.015], [0.538, 9.668, 23.374]]}}], "notes_on_the_results": {"notes": ["the search could add or remove atoms at the chemical potentials given, as if from a reservoir, and the interface energy includes what that gained; had the two crystals been their only source, with pure elements left over, the same cells would give 1.24 J/m², or less if those elements reacted in turn"]}, "run_times": ["structure search with the learned potential PET-MAD (185 atoms): 864 s on 16 vCPUs (AMD EPYC).", "r²SCAN relaxation in our DFT code (185 atoms): 191 s on 16 vCPUs (Intel Xeon).", "r²SCAN single point in our DFT code (185 atoms): 1,094 s on 16 vCPUs (Intel Xeon)."]}